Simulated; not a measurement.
{"material": "amorphous Al₂Si₂O₇ on Ge", "family": "amorphous insulators on silicon, germanium and other cubic channels", "design": {"channel": "Ge", "host": "Al", "guest": "Si", "share": 0.5, "nitrogen": 0}, "what": "one periodic stack of amorphous Al₂Si₂O₇ and Ge(001), with two interfaces", "formula": "Al26Ge88O107Si26", "method": "A stack is periodic, with two abrupt interfaces on Ge(001), and has no native oxide, interlayer, hydrogen or fixed charge. The insulator has just enough extra anions to take the electrons of the faces' cut bonds. The insulator was melted and quenched between the faces by the learned potential PET-MAD, with every mass set to 25 u, under restraints that keep the channel whole, its back bonds free of anions, the anions apart and the film unpolarised. Then r²SCAN relaxed it for up to about eight steps at one k-point, with the channel's inner planes held, and lined up the two sides by the potentials at their atoms. The insulator's edges are medians over 6 cells of the glass alone, which PET-MAD quenched and r²SCAN relaxed. They are from PBE0 with 1/ε∞ of exact exchange, in one snapshot of PET-MAD's zero-point and 300 K vibrations. The channel's edges are HSE06's at r²SCAN's lattice, with the valence edge raised as spin–orbit coupling raises r²SCAN's. The code is our DFT code, but for the channel's lattice and spin–orbit shift and the glass's ε∞, which are VASP's.", "check_against_measurements": {"summary": "This method failed its check, against internal photoemission from one group on 12 channels and photoemission from seven groups on silicon. Between channels, a change in the insulator's conduction edge over the channel's valence edge was 0.68 eV off (root mean square), where 0.5 was allowed and predicting no change gives 0.70. A change of insulator was 0.69 eV off for electrons, against 0.64, and 0.87 for holes, against 0.92. Without silica, both were about twice as far off as predicting no change. Against internal photoemission, the conduction edges of insulators other than silica lay 0.5 eV too low on silicon, on average, and 0.5 eV too high on germanium. Barriers for holes were 0.7 eV too high on average, and Al₂O₃'s and HfO₂'s on silicon 0.9 to 2.3 eV too high. Nine of the alloy channels weren't compared, SiGe among them. The channel's gap, which the barrier for electrons subtracts, is unchecked, as are the density, the permittivity and the bonds.", "properties": {}}, "caveats": ["The potential feels no long-range field, and it sets where the ions near the interface end up, and so the interface's dipole. Melting eight pairs again in r²SCAN moved their mean barriers by up to 0.7 eV, and the standard errors leave that out.", "A stack has a gap if r²SCAN gives it over 0.3 eV at its one k-point. The others are averaged in, and the mean is unsound if they are the majority.", "By our own rule, a cell is partly crystallised if its cations' strongest Bragg peak is over half a perfect crystal's. Glassy ones have 0.15 to 0.4 of it, and some lie between.", "The hybrid's gaps of these glasses can miss those of real films by about 2 eV either way. Silica's is 9.9 eV against a measured 8.9 (Afanas'ev and Stesmans, 2000)."], "against_photoemission": "This very pair wasn't compared. In the check's Al₂O₃ on Ge, the insulator's conduction edge over the channel's valence edge is 0.58 eV above one group's measured value, and the barrier for holes is 0.48 eV above what follows from that group's gap of the insulator. This design may miss by another amount.", "this_stack": {"electron_barrier_ev": 3.922, "hole_barrier_ev": 4.014, "r2scan_gap_at_one_k_point_ev": 0.622}, "mean_of_all_stacks": {"electron_barrier_ev": 4.314, "hole_barrier_ev": 3.623, "percent_with_a_gap": 60.0}, "partly_crystallised": false, "strongest_bragg_peak_of_the_cations": 0.261, "mean_atom_of_the_channel_faces": {"bonds_to_insulator_anions": 2.0, "bonds_to_insulator_cations": 0.125, "bonds_along_the_face": 0.0, "share_with_under_four_bonds": 0.062}, "largest_force_left_ev_angstrom": 0.078, "quench_ps": 13.8, "structure_from_learned_potential": {"lattice_angstrom": [[11.361, 0.0, 0.0], [0.0, 11.361, 0.0], [0.0, 0.0, 33.898]], "sites_fractional": [["Ge", 0.9931, 0.9815, 0.4261], ["Ge", 0.292, 0.3, 0.4168], ["Ge", 0.0215, 0.5323, 0.4238], ["Ge", 0.248, 0.7401, 0.4355], ["Ge", 0.5336, 0.0311, 0.4247], ["Ge", 0.7346, 0.2515, 0.41], ["Ge", 0.4892, 0.5016, 0.403], ["Ge", 0.7684, 0.7869, 0.4222], ["Ge", 0.1287, 0.3895, 0.3787], ["Ge", 0.3797, 0.1284, 0.381], ["Ge", 0.1358, 0.8693, 0.383], ["Ge", 0.3584, 0.6462, 0.3753], ["Ge", 0.6255, 0.3798, 0.367], ["Ge", 0.8858, 0.1263, 0.3801], ["Ge", 0.628, 0.8869, 0.3782], ["Ge", 0.8779, 0.6376, 0.3804], ["Ge", 0.0062, 0.2544, 0.3377], ["Ge", 0.25, 0.0022, 0.339], ["Ge", 0.0049, 0.7565, 0.3372], ["Ge", 0.2505, 0.5064, 0.3342], ["Ge", 0.4967, 0.2452, 0.3336], ["Ge", 0.757, 0.006, 0.3361], ["Ge", 0.5028, 0.7563, 0.3366], ["Ge", 0.7598, 0.5108, 0.3349], ["Ge", 0.125, 0.125, 0.2933], ["Ge", 0.375, 0.375, 0.2933], ["Ge", 0.125, 0.625, 0.2933], ["Ge", 0.375, 0.875, 0.2933], ["Ge", 0.625, 0.125, 0.2933], ["Ge", 0.875, 0.375, 0.2933], ["Ge", 0.625, 0.625, 0.2933], ["Ge", 0.875, 0.875, 0.2933], ["Ge", 0.0, 0.0, 0.2514], ["Ge", 0.25, 0.25, 0.2514], ["Ge", 0.0, 0.5, 0.2514], ["Ge", 0.25, 0.75, 0.2514], ["Ge", 0.5, 0.0, 0.2514], ["Ge", 0.75, 0.25, 0.2514], ["Ge", 0.5, 0.5, 0.2514], ["Ge", 0.75, 0.75, 0.2514], ["Ge", 0.125, 0.375, 0.2095], ["Ge", 0.375, 0.125, 0.2095], ["Ge", 0.125, 0.875, 0.2095], ["Ge", 0.375, 0.625, 0.2095], ["Ge", 0.625, 0.375, 0.2095], ["Ge", 0.875, 0.125, 0.2095], ["Ge", 0.625, 0.875, 0.2095], ["Ge", 0.875, 0.625, 0.2095], ["Ge", 0.0, 0.25, 0.1676], ["Ge", 0.25, 0.0, 0.1676], ["Ge", 0.0, 0.75, 0.1676], ["Ge", 0.25, 0.5, 0.1676], ["Ge", 0.5, 0.25, 0.1676], ["Ge", 0.75, 0.0, 0.1676], ["Ge", 0.5, 0.75, 0.1676], ["Ge", 0.75, 0.5, 0.1676], ["Ge", 0.125, 0.125, 0.1257], ["Ge", 0.375, 0.375, 0.1257], ["Ge", 0.125, 0.625, 0.1257], ["Ge", 0.375, 0.875, 0.1257], ["Ge", 0.625, 0.125, 0.1257], ["Ge", 0.875, 0.375, 0.1257], ["Ge", 0.625, 0.625, 0.1257], ["Ge", 0.875, 0.875, 0.1257], ["Ge", 0.0045, 0.001, 0.0829], ["Ge", 0.2494, 0.2452, 0.0833], ["Ge", 0.0029, 0.5037, 0.0849], ["Ge", 0.2494, 0.7486, 0.0805], ["Ge", 0.4988, 0.0004, 0.0821], ["Ge", 0.754, 0.2446, 0.0844], ["Ge", 0.5043, 0.4946, 0.0835], ["Ge", 0.7517, 0.7506, 0.0839], ["Ge", 0.1242, 0.3774, 0.0437], ["Ge", 0.3728, 0.1227, 0.04], ["Ge", 0.1167, 0.8722, 0.0392], ["Ge", 0.3835, 0.6182, 0.0398], ["Ge", 0.6151, 0.3493, 0.0434], ["Ge", 0.8941, 0.1431, 0.0405], ["Ge", 0.6287, 0.8758, 0.0406], ["Ge", 0.8817, 0.6285, 0.0431], ["Ge", 0.9814, 0.3042, 0.9935], ["Ge", 0.2468, 0.9936, 0.9983], ["Ge", 0.9725, 0.7708, 0.9945], ["Ge", 0.2828, 0.4588, 0.0037], ["Ge", 0.4838, 0.2425, 0.9893], ["Ge", 0.7761, 0.0027, 0.0043], ["Ge", 0.5362, 0.7198, 0.9987], ["Ge", 0.7552, 0.4805, 0.0132], ["O", 0.7158, 0.0098, 0.7791], ["O", 0.526, 0.3629, 0.7845], ["O", 0.7201, 0.2154, 0.8167], ["Si", 0.0344, 0.8555, 0.7268], ["O", 0.9553, 0.4941, 0.4679], ["Al", 0.8168, 0.4402, 0.4809], ["O", 0.0874, 0.7441, 0.7501], ["O", 0.1594, 0.1768, 0.5213], ["O", 0.8817, 0.9022, 0.9789], ["Al", 0.3425, 0.6596, 0.8069], ["Si", 0.1748, 0.5781, 0.6372], ["O", 0.943, 0.3626, 0.7097], ["O", 0.216, 0.5208, 0.9606], ["Al", 0.4234, 0.8182, 0.6622], ["O", 0.0574, 0.022, 0.4724], ["Al", 0.4868, 0.6751, 0.737], ["O", 0.1265, 0.9283, 0.8155], ["O", 0.6742, 0.1839, 0.5188], ["O", 0.8774, 0.8851, 0.4408], ["O", 0.5026, 0.6528, 0.4998], ["O", 0.2699, 0.9716, 0.5599], ["O", 0.9968, 0.0235, 0.9137], ["O", 0.4033, 0.1818, 0.5065], ["O", 0.9048, 0.3539, 0.786], ["O", 0.4013, 0.693, 0.6352], ["O", 0.693, 0.725, 0.8447], ["O", 0.136, 0.9335, 0.6191], ["O", 0.9128, 0.7017, 0.8745], ["Si", 0.6231, 0.6309, 0.4754], ["Al", 0.217, 0.4666, 0.8391], ["Si", 0.2685, 0.9195, 0.8134], ["O", 0.3154, 0.9143, 0.7672], ["O", 0.8313, 0.6819, 0.9527], ["Si", 0.1362, 0.9328, 0.5697], ["O", 0.8296, 0.1901, 0.5777], ["Si", 0.2978, 0.1605, 0.8599], ["Al", 0.9759, 0.8936, 0.6398], ["O", 0.0363, 0.0309, 0.5557], ["O", 0.3171, 0.046, 0.8318], ["O", 0.3091, 0.9095, 0.685], ["O", 0.5056, 0.6893, 0.7902], ["O", 0.5035, 0.4791, 0.6434], ["Si", 0.6484, 0.6777, 0.8017], ["O", 0.2846, 0.5182, 0.6103], ["O", 0.9426, 0.6226, 0.5494], ["Si", 0.7925, 0.1264, 0.7886], ["O", 0.85, 0.3949, 0.9772], ["O", 0.3203, 0.7972, 0.83], ["O", 0.3225, 0.7215, 0.9165], ["O", 0.7242, 0.3932, 0.7378], ["O", 0.5736, 0.7453, 0.9494], ["O", 0.5759, 0.367, 0.8652], ["Si", 0.4308, 0.5675, 0.617], ["O", 0.1293, 0.5191, 0.7356], ["Si", 0.8034, 0.222, 0.5328], ["Al", 0.0894, 0.3914, 0.7041], ["O", 0.2106, 0.9263, 0.9064], ["Si", 0.3065, 0.2093, 0.6928], ["Al", 0.7867, 0.8792, 0.7742], ["O", 0.6272, 0.155, 0.4282], ["O", 0.7877, 0.8838, 0.8957], ["O", 0.3184, 0.1064, 0.7267], ["O", 0.7104, 0.7509, 0.7668], ["Al", 0.7245, 0.3155, 0.8529], ["O", 0.588, 0.5842, 0.4315], ["O", 0.3997, 0.923, 0.6194], ["O", 0.3289, 0.6557, 0.7483], ["O", 0.0429, 0.2445, 0.6191], ["Al", 0.8651, 0.9676, 0.9285], ["O", 0.5042, 0.0153, 0.5551], ["Al", 0.5357, 0.1046, 0.5136], ["Al", 0.4591, 0.4286, 0.6892], ["O", 0.919, 0.0299, 0.6388], ["O", 0.8407, 0.3713, 0.5286], ["O", 0.8664, 0.8609, 0.8216], ["O", 0.8205, 0.1866, 0.7455], ["O", 0.6706, 0.5374, 0.7958], ["O", 0.3745, 0.5126, 0.8305], ["Si", 0.9471, 0.4425, 0.8199], ["O", 0.4809, 0.5783, 0.5728], ["O", 0.9004, 0.4341, 0.6076], ["Si", 0.3253, 0.859, 0.9247], ["O", 0.6947, 0.7532, 0.4664], ["O", 0.1926, 0.5985, 0.8099], ["O", 0.5077, 0.7771, 0.7015], ["Al", 0.3196, 0.5716, 0.9202], ["O", 0.9314, 0.9096, 0.7558], ["Si", 0.2798, 0.2471, 0.5071], ["Si", 0.0081, 0.7181, 0.5762], ["O", 0.8436, 0.4259, 0.8552], ["O", 0.2873, 0.6081, 0.5335], ["O", 0.0862, 0.4334, 0.5708], ["Si", 0.8144, 0.7929, 0.8603], ["Al", 0.9512, 0.6628, 0.9212], ["O", 0.1946, 0.6562, 0.6767], ["Al", 0.9226, 0.4749, 0.5585], ["Al", 0.8415, 0.4269, 0.9112], ["Al", 0.5693, 0.4207, 0.9151], ["O", 0.9762, 0.5078, 0.9182], ["O", 0.4178, 0.7949, 0.553], ["O", 0.7774, 0.2825, 0.9031], ["O", 0.3938, 0.1584, 0.8954], ["Al", 0.6869, 0.185, 0.9295], ["O", 0.4289, 0.2814, 0.6926], ["O", 0.7834, 0.328, 0.45], ["O", 0.9863, 0.8238, 0.6844], ["O", 0.4413, 0.9318, 0.9098], ["O", 0.6461, 0.5839, 0.9927], ["O", 0.5382, 0.5215, 0.728], ["O", 0.1355, 0.6281, 0.4384], ["Al", 0.0754, 0.6173, 0.7771], ["O", 0.0611, 0.3111, 0.9492], ["O", 0.1005, 0.6495, 0.6062], ["O", 0.9278, 0.7997, 0.6031], ["O", 0.7719, 0.0759, 0.9553], ["O", 0.3208, 0.2917, 0.8393], ["O", 0.4044, 0.4008, 0.4313], ["O", 0.5911, 0.2993, 0.9499], ["Si", 0.1359, 0.0458, 0.9158], ["O", 0.9169, 0.0944, 0.8102], ["Al", 0.9405, 0.1368, 0.6061], ["Al", 0.2339, 0.4814, 0.5563], ["O", 0.0519, 0.7347, 0.9522], ["Al", 0.984, 0.9611, 0.8057], ["O", 0.0978, 0.8072, 0.5518], ["O", 0.2907, 0.3613, 0.5343], ["O", 0.9494, 0.5717, 0.8001], ["Al", 0.4549, 0.3774, 0.8295], ["O", 0.5247, 0.999, 0.4738], ["O", 0.6125, 0.0955, 0.8973], ["O", 0.2177, 0.4866, 0.8911], ["O", 0.3258, 0.8796, 0.9736], ["O", 0.1736, 0.0795, 0.9619], ["O", 0.4925, 0.1017, 0.9629], ["O", 0.3647, 0.342, 0.9815], ["O", 0.0751, 0.4045, 0.8362], ["O", 0.1281, 0.9646, 0.7248], ["O", 0.2821, 0.1385, 0.6517], ["Si", 0.419, 0.6594, 0.5383], ["Si", 0.4068, 0.927, 0.5693], ["O", 0.704, 0.5064, 0.9184], ["O", 0.7108, 0.5392, 0.4951], ["O", 0.3218, 0.49, 0.6957], ["Al", 0.2703, 0.9938, 0.6407], ["Al", 0.1145, 0.4414, 0.9274], ["Si", 0.6167, 0.4476, 0.7624], ["Si", 0.0293, 0.3816, 0.6136], ["Si", 0.2699, 0.9748, 0.7276], ["Al", 0.6881, 0.6418, 0.9445], ["O", 0.1919, 0.2847, 0.7047], ["O", 0.4551, 0.5102, 0.9254], ["O", 0.2296, 0.2734, 0.4623], ["O", 0.9152, 0.1666, 0.5073], ["Si", 0.2452, 0.5877, 0.7162], ["O", 0.1721, 0.1475, 0.8835], ["Si", 0.0419, 0.1038, 0.5117], ["Si", 0.485, 0.0661, 0.9148], ["Si", 0.8503, 0.3246, 0.7429], ["O", 0.0993, 0.4553, 0.6511]]}, "structure_after_r2scan": {"lattice_angstrom": [[11.361, 0.0, 0.0], [0.0, 11.361, 0.0], [0.0, 0.0, 33.898]], "sites_fractional": [["Ge", 0.9871, 0.9763, 0.4234], ["Ge", 0.2878, 0.2929, 0.4182], ["Ge", 0.015, 0.5212, 0.4228], ["Ge", 0.2362, 0.7309, 0.4387], ["Ge", 0.5292, 0.0231, 0.4236], ["Ge", 0.7333, 0.2484, 0.4107], ["Ge", 0.4862, 0.4961, 0.4043], ["Ge", 0.7634, 0.779, 0.4228], ["Ge", 0.1278, 0.3839, 0.3785], ["Ge", 0.3747, 0.1243, 0.3807], ["Ge", 0.1347, 0.8642, 0.3817], ["Ge", 0.3542, 0.645, 0.3767], ["Ge", 0.6249, 0.3789, 0.367], ["Ge", 0.8842, 0.1247, 0.3786], ["Ge", 0.6239, 0.8783, 0.378], ["Ge", 0.8743, 0.632, 0.3803], ["Ge", 0.0056, 0.2525, 0.3367], ["Ge", 0.247, 0.9992, 0.338], ["Ge", 0.0024, 0.7531, 0.3375], ["Ge", 0.2499, 0.5048, 0.335], ["Ge", 0.4952, 0.2431, 0.3344], ["Ge", 0.7529, 0.0021, 0.3368], ["Ge", 0.4988, 0.7505, 0.3362], ["Ge", 0.7573, 0.509, 0.3342], ["Ge", 0.125, 0.125, 0.2933], ["Ge", 0.375, 0.375, 0.2933], ["Ge", 0.125, 0.625, 0.2933], ["Ge", 0.375, 0.875, 0.2933], ["Ge", 0.625, 0.125, 0.2933], ["Ge", 0.875, 0.375, 0.2933], ["Ge", 0.625, 0.625, 0.2933], ["Ge", 0.875, 0.875, 0.2933], ["Ge", 0.0, 0.0, 0.2514], ["Ge", 0.25, 0.25, 0.2514], ["Ge", 0.0, 0.5, 0.2514], ["Ge", 0.25, 0.75, 0.2514], ["Ge", 0.5, 0.0, 0.2514], ["Ge", 0.75, 0.25, 0.2514], ["Ge", 0.5, 0.5, 0.2514], ["Ge", 0.75, 0.75, 0.2514], ["Ge", 0.125, 0.375, 0.2095], ["Ge", 0.375, 0.125, 0.2095], ["Ge", 0.125, 0.875, 0.2095], ["Ge", 0.375, 0.625, 0.2095], ["Ge", 0.625, 0.375, 0.2095], ["Ge", 0.875, 0.125, 0.2095], ["Ge", 0.625, 0.875, 0.2095], ["Ge", 0.875, 0.625, 0.2095], ["Ge", 0.0, 0.25, 0.1676], ["Ge", 0.25, 0.0, 0.1676], ["Ge", 0.0, 0.75, 0.1676], ["Ge", 0.25, 0.5, 0.1676], ["Ge", 0.5, 0.25, 0.1676], ["Ge", 0.75, 0.0, 0.1676], ["Ge", 0.5, 0.75, 0.1676], ["Ge", 0.75, 0.5, 0.1676], ["Ge", 0.125, 0.125, 0.1257], ["Ge", 0.375, 0.375, 0.1257], ["Ge", 0.125, 0.625, 0.1257], ["Ge", 0.375, 0.875, 0.1257], ["Ge", 0.625, 0.125, 0.1257], ["Ge", 0.875, 0.375, 0.1257], ["Ge", 0.625, 0.625, 0.1257], ["Ge", 0.875, 0.875, 0.1257], ["Ge", 0.0038, 0.0011, 0.0833], ["Ge", 0.2485, 0.2438, 0.0835], ["Ge", 0.0012, 0.5044, 0.0849], ["Ge", 0.2503, 0.7463, 0.0811], ["Ge", 0.5003, 0.9971, 0.0828], ["Ge", 0.7514, 0.2466, 0.0844], ["Ge", 0.5051, 0.4927, 0.0834], ["Ge", 0.7514, 0.7495, 0.0837], ["Ge", 0.1178, 0.3731, 0.044], ["Ge", 0.37, 0.1148, 0.0409], ["Ge", 0.1191, 0.8724, 0.0402], ["Ge", 0.3786, 0.612, 0.0394], ["Ge", 0.6094, 0.344, 0.0422], ["Ge", 0.8873, 0.1377, 0.0407], ["Ge", 0.6235, 0.8687, 0.0397], ["Ge", 0.8776, 0.6252, 0.0418], ["Ge", 0.9735, 0.2975, 0.994], ["Ge", 0.2487, 0.9864, 0.9977], ["Ge", 0.9777, 0.7676, 0.9975], ["Ge", 0.2748, 0.4525, 0.0038], ["Ge", 0.4709, 0.2303, 0.9892], ["Ge", 0.7738, 0.9916, 0.0059], ["Ge", 0.5309, 0.7102, 0.9987], ["Ge", 0.7495, 0.4761, 0.0133], ["O", 0.7068, 0.9943, 0.7786], ["O", 0.5173, 0.347, 0.7849], ["O", 0.713, 0.1985, 0.8179], ["Si", 0.0251, 0.8378, 0.7257], ["O", 0.9476, 0.4711, 0.4652], ["Al", 0.8113, 0.4245, 0.4827], ["O", 0.0778, 0.7269, 0.7495], ["O", 0.1503, 0.1643, 0.5217], ["O", 0.8773, 0.8907, 0.9805], ["Al", 0.333, 0.6444, 0.8086], ["Si", 0.1699, 0.5655, 0.6401], ["O", 0.9339, 0.3485, 0.7108], ["O", 0.2066, 0.5105, 0.9603], ["Al", 0.4136, 0.8039, 0.6633], ["O", 0.0528, 0.023, 0.4679], ["Al", 0.4785, 0.6626, 0.7392], ["O", 0.1154, 0.9097, 0.8144], ["O", 0.6678, 0.171, 0.5219], ["O", 0.8715, 0.8815, 0.4384], ["O", 0.5014, 0.6374, 0.5018], ["O", 0.2682, 0.9522, 0.5586], ["O", 0.9892, 0.0169, 0.9169], ["O", 0.3957, 0.1648, 0.5071], ["O", 0.8931, 0.3402, 0.7869], ["O", 0.3951, 0.6789, 0.636], ["O", 0.6891, 0.7098, 0.846], ["O", 0.1285, 0.9229, 0.6172], ["O", 0.9126, 0.693, 0.8747], ["Si", 0.6219, 0.6214, 0.477], ["Al", 0.2081, 0.4484, 0.8393], ["Si", 0.2574, 0.9036, 0.8126], ["O", 0.3044, 0.8957, 0.7665], ["O", 0.8137, 0.6682, 0.95], ["Si", 0.1346, 0.9113, 0.5675], ["O", 0.8206, 0.1816, 0.5811], ["Si", 0.2863, 0.1468, 0.8581], ["Al", 0.9718, 0.8817, 0.6384], ["O", 0.0355, 0.9956, 0.5483], ["O", 0.3024, 0.0327, 0.8297], ["O", 0.297, 0.8946, 0.6846], ["O", 0.4973, 0.6746, 0.7926], ["O", 0.4971, 0.4642, 0.6458], ["Si", 0.6402, 0.6626, 0.8035], ["O", 0.2782, 0.5038, 0.6126], ["O", 0.9412, 0.6045, 0.5501], ["Si", 0.7829, 0.111, 0.7884], ["O", 0.842, 0.3867, 0.9768], ["O", 0.3108, 0.7838, 0.8304], ["O", 0.3105, 0.7077, 0.9161], ["O", 0.7142, 0.3815, 0.7382], ["O", 0.5593, 0.7326, 0.9488], ["O", 0.5655, 0.3488, 0.8654], ["Si", 0.4254, 0.5522, 0.6191], ["O", 0.1221, 0.5035, 0.7374], ["Si", 0.798, 0.208, 0.5354], ["Al", 0.0812, 0.3767, 0.7065], ["O", 0.1977, 0.9124, 0.9075], ["Si", 0.297, 0.1941, 0.6936], ["Al", 0.7758, 0.8627, 0.774], ["O", 0.6212, 0.1446, 0.4153], ["O", 0.7849, 0.8741, 0.8953], ["O", 0.3076, 0.0897, 0.7269], ["O", 0.6992, 0.7342, 0.7676], ["Al", 0.7162, 0.3, 0.8537], ["O", 0.5855, 0.5775, 0.4329], ["O", 0.3924, 0.9082, 0.6199], ["O", 0.3214, 0.6401, 0.7506], ["O", 0.0236, 0.2368, 0.6279], ["Al", 0.8589, 0.9545, 0.9298], ["O", 0.5006, 0.9968, 0.5553], ["Al", 0.5305, 0.092, 0.5155], ["Al", 0.4505, 0.4138, 0.6914], ["O", 0.9046, 0.014, 0.6418], ["O", 0.8379, 0.3568, 0.5305], ["O", 0.8572, 0.8465, 0.8209], ["O", 0.8072, 0.1743, 0.7454], ["O", 0.6616, 0.5219, 0.7975], ["O", 0.3663, 0.4973, 0.8311], ["Si", 0.9368, 0.4285, 0.8209], ["O", 0.4767, 0.5595, 0.5749], ["O", 0.8916, 0.4256, 0.6104], ["Si", 0.3142, 0.845, 0.9245], ["O", 0.692, 0.7449, 0.4674], ["O", 0.1832, 0.5834, 0.8113], ["O", 0.4957, 0.7636, 0.7032], ["Al", 0.3097, 0.5577, 0.9197], ["O", 0.9195, 0.8897, 0.7541], ["Si", 0.2728, 0.2323, 0.5088], ["Si", 0.0066, 0.7011, 0.5768], ["O", 0.834, 0.4113, 0.8563], ["O", 0.285, 0.5873, 0.5352], ["O", 0.0803, 0.4149, 0.5749], ["Si", 0.8108, 0.7803, 0.8607], ["Al", 0.9396, 0.6517, 0.9224], ["O", 0.1908, 0.6448, 0.679], ["Al", 0.9172, 0.4593, 0.5611], ["Al", 0.8312, 0.4134, 0.9131], ["Al", 0.5571, 0.4032, 0.9151], ["O", 0.9659, 0.4963, 0.9189], ["O", 0.4158, 0.7761, 0.5547], ["O", 0.7683, 0.2675, 0.9041], ["O", 0.3893, 0.146, 0.891], ["Al", 0.6789, 0.1694, 0.9302], ["O", 0.419, 0.2666, 0.6938], ["O", 0.7619, 0.3081, 0.4556], ["O", 0.984, 0.8078, 0.6823], ["O", 0.4272, 0.9189, 0.9079], ["O", 0.6351, 0.5743, 0.9926], ["O", 0.5284, 0.5089, 0.7299], ["O", 0.1217, 0.623, 0.4384], ["Al", 0.0662, 0.6034, 0.7785], ["O", 0.0525, 0.3, 0.9497], ["O", 0.0906, 0.633, 0.6095], ["O", 0.9256, 0.7904, 0.6006], ["O", 0.7633, 0.0618, 0.9568], ["O", 0.3065, 0.2795, 0.8378], ["O", 0.4017, 0.393, 0.4312], ["O", 0.5797, 0.2817, 0.9501], ["Si", 0.1287, 0.0354, 0.9168], ["O", 0.9099, 0.0782, 0.8078], ["Al", 0.9118, 0.1394, 0.6174], ["Al", 0.2295, 0.4634, 0.5597], ["O", 0.0411, 0.7235, 0.9534], ["Al", 0.9743, 0.9437, 0.8038], ["O", 0.1052, 0.7795, 0.5529], ["O", 0.2847, 0.3434, 0.5373], ["O", 0.9392, 0.5574, 0.8008], ["Al", 0.4448, 0.3618, 0.8296], ["O", 0.5342, 0.9965, 0.4731], ["O", 0.6034, 0.0771, 0.8996], ["O", 0.2081, 0.4708, 0.8911], ["O", 0.3189, 0.866, 0.9733], ["O", 0.1741, 0.0725, 0.9617], ["O", 0.463, 0.09, 0.9615], ["O", 0.3542, 0.334, 0.9822], ["O", 0.0651, 0.3888, 0.8362], ["O", 0.1165, 0.9493, 0.7251], ["O", 0.2727, 0.1246, 0.6521], ["Si", 0.4161, 0.6405, 0.5402], ["Si", 0.4031, 0.9089, 0.57], ["O", 0.6905, 0.4885, 0.9188], ["O", 0.7115, 0.5303, 0.4959], ["O", 0.3134, 0.4761, 0.6972], ["Al", 0.2622, 0.9802, 0.6403], ["Al", 0.1046, 0.4301, 0.9276], ["Si", 0.6074, 0.4342, 0.7636], ["Si", 0.0197, 0.3729, 0.6182], ["Si", 0.2585, 0.9586, 0.7275], ["Al", 0.672, 0.6267, 0.943], ["O", 0.1829, 0.2694, 0.7061], ["O", 0.4449, 0.4954, 0.9248], ["O", 0.2269, 0.2673, 0.4639], ["O", 0.9076, 0.1494, 0.5102], ["Si", 0.2377, 0.5733, 0.7184], ["O", 0.1642, 0.1342, 0.8835], ["Si", 0.0359, 0.0872, 0.5109], ["Si", 0.4717, 0.0526, 0.914], ["Si", 0.8395, 0.312, 0.7438], ["O", 0.0925, 0.4449, 0.6545]]}, "definitions": "The barrier for holes is the channel's valence edge less the insulator's, and that for electrons is the insulator's conduction edge less the channel's. By our own rule, the glass's valence edge passes over one filled level for every 20 anions, which in oxides usually puts it 0.2 to 0.7 eV under the highest, and with nitrogen can put it further. Its conduction edge passes over up to as many empty levels that are spread over fewer than ten atoms.", "run_times": ["r²SCAN and HSE06 on the channel's crystal in our DFT code (8 atoms): 44 s on 16 vCPUs (Intel Xeon).", "melt, quench and vibrations of the glass with PET-MAD, 6 runs (121 atoms): 1,973 to 2,787 s each on 4 vCPUs (AMD EPYC).", "r²SCAN relaxation of the glass in our DFT code, 6 runs (121 atoms): 88 to 274 s each on 16 vCPUs (AMD EPYC).", "levels of the glass in our DFT code, once with HSE06 and twice with dielectric-dependent PBE0, 6 runs (121 atoms): 221 to 248 s each on 16 vCPUs (AMD EPYC).", "melt and quench of the insulator on the channel with PET-MAD, 10 runs (247 atoms): 1,041 to 1,520 s each on 16 vCPUs (AMD EPYC, Intel Xeon).", "r²SCAN relaxation of the stack in our DFT code, 10 runs (247 atoms): 175 to 383 s each on 16 vCPUs (AMD EPYC, Intel Xeon)."]}